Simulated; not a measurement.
{"formula": "NaNiInCl6", "space_group": "P-31c", "property": "magnetic ground state among collinear orders", "method": {"name": "r²SCAN+U (U = 2.4 eV on Ni)", "program": "dft", "known_error": "On oxides and halides with a U in our tests, it told rightly whether a magnet has a net moment or is an antiferromagnet in 158 of 184, missed measured ordered moments by 0.3 μB on average, and gave an order to 10 of 11 that really have none. Its competing phases and elements may have used any of our builds. Put on one zero, their energies agreed within 0.13 meV per atom in nine of ten, but about one magnetic run in fifty ended in another state."}, "notes": ["The moments are spins alone, and a site's is that within a sphere whose radius is about 0.4 of its atom's shortest bond.", "In our tests on five chlorides and bromides, the gap in r²SCAN with a U was up to 1.5 eV too narrow."], "caution": "Some of these results are doubtful; see the notes after them.", "values": {"magnetic_order": "ferromagnetic", "kind_of_order_is_decided_in_this_method": false, "net_moment_μB_per_formula_unit": 2.0, "magnetisation_T": 0.11, "site_moments_μB": {"Ni": 1.69, "Cl": 0.04}, "list_of_orders": [{"order": "parallel spins", "energy_meV_per_magnetic_atom": 0}, {"order": "spins opposed in none of the Ni–Ni pairs at 6.36 Å and half at 7.16 Å", "energy_meV_per_magnetic_atom": 0.0}, {"order": "spins opposed in none of the Ni–Ni pairs at 6.36 Å and all at 7.16 Å", "energy_meV_per_magnetic_atom": 0.0}, {"order": "spins opposed in 2/3 of the Ni–Ni pairs at 6.36 Å and 2/3 at 7.16 Å", "energy_meV_per_magnetic_atom": 0.1}]}, "structure": {"cell": {"a": 6.356, "c": 12.302}, "sites": [["Na", "2b", 0, 0, 0], ["Ni", "2c", "1/3", "2/3", 0.25], ["In", "2d", "2/3", "1/3", 0.25], ["Cl", "12i", 0.0128, 0.3655, 0.1362]], "relaxed_in": "r²SCAN+U (U = 2.4 eV on Ni)", "starting_structure": "a calculated one from the Alexandria database"}, "ground_state": {"method": "r²SCAN+U", "program": "dft", "energy_above_hull_meV_per_atom": 3}, "notes_on_the_results": {"notes": ["By their coarse meshes of k-points, the list's energies can be several meV off.", "The lowest orders that were compared lie within 1 meV per magnetic atom of each other, so in this method the crystal would order only below about 10 K, if at all, unless other pairs of spins couple more strongly.", "The magnetic order is undecided, since the lowest states are too close to rank with confidence. One of them has opposed spins and no net moment, and the values are for another.", "This is the lowest state found from seven collinear starts. The list's distances and energies, per Ni, are from rougher runs with fewer k-points, on the structure relaxed from parallel spins. In the rougher runs, an opposed order at +0.1 meV per Ni has a gap in r²SCAN+U that is 0.05 eV wider than parallel spins'. The list leaves out further states, from +0.1 up."]}}